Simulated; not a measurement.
{"series": "A molecule breaks one of a surface atom's bonds (the proton's relay: none; the surface: diamond(111), with one H on each top C atom; the site: 1; the bond: to *C (a back bond); the atom's end groups: H; the atom's bonds to the solid: 3)", "what_changes": "the etchant", "about": "These values are gathered from the members' own records, and the series may have further members that aren't given here. A pair of members is compared in the methods that have both. The methods disagree on it if two put it in opposite orders, each by more than any stated margin, and it's otherwise too close to tell if one is within that margin. Signs are counted likewise. A percentage is null where the mean size is within the margin. Agreement between methods doesn't show that they're right.", "quantities": [{"quantity": "the barrier from the lowest earlier minimum on the surface to the saddle, in eV", "methods_and_checks": ["Plane-wave PAW DFT on slabs in VASP 6.6.1, with no zero-point terms. A learned potential proposed the structures, r²SCAN+rVV10 converged them, and any other method is a single point on those. Where 17 saddles from the same search were set against experiments, mostly for small molecules on silicon and metals, r²SCAN+rVV10's energy from the gas was off by 0.38 eV on average (70% of their mean size), and too low in 16. Against seven measured activation energies of eliminations from silanes, halodisilanes and germanes in the gas, r²SCAN+rVV10 with zero-point terms was off by 0.18 eV on average (8%), and missed our mark on the changes between like reactions (0.28 eV off, or about 100% of their mean size). On those molecules ωB97M-V (7%) and CCSD(T) (5%) met our marks. The highest step of one atom's removal didn't predict the measured activation energies of eight whole etches of Si and SiO₂, and missed our mark. Three of those, all by halogens or their atoms, had a stage for which no path to a stable product was found, and the other five were off by 0.8 eV on average (about 80%). These checks, and any counts of repeated searches, are from calculations in our DFT code, another code. The quickest 26 of 28 steps that were searched afresh in both codes had the same sort of outcome, though in one a search found only a part of the path. Their r²SCAN+rVV10 barriers and other energies differed by a mean 0.018 eV (under 2%), and by at most 0.05 eV but for two reaction energies (0.13 and 0.28 eV), whose searches probably found different products. The other 2 weren't compared. RPBE has no dispersion term, so can put a state that dispersion binds, as it does a large adsorbed molecule, far too high. The methods' agreement is therefore also counted without it. A value “on a cluster” is a hybrid's on the slab, corrected to the named method on a cluster that is cut from it, and so isn't independent of that hybrid's."], "members": [{"member": "HCl", "note": "No stable product was found."}, {"member": "HF", "r²SCAN+rVV10": 5.48, "CCSD(T) on a cluster": 5.89, "HSE06-D3(BJ)": 5.69, "rev-vdW-DF2": 5.37, "RPBE": 5.72, "ωB97M-V on a cluster": 5.76}, {"member": "H₂O", "r²SCAN+rVV10": 6.37, "CCSD(T) on a cluster": 6.73, "HSE06-D3(BJ)": 6.6, "rev-vdW-DF2": 6.22, "RPBE": 6.62, "ωB97M-V on a cluster": 6.74}], "agreement": {"margin": 0.03, "all methods but CCSD(T) on a cluster and RPBE and ωB97M-V on a cluster": {"on_each_member's_sign": {"agree": 2, "disagree": 0}, "on_each_pair's_order": {"agree": 1, "disagree": 0}}, "all methods": {"on_each_member's_sign": {"agree": 2, "disagree": 0}, "on_each_pair's_order": {"agree": 1, "disagree": 0}}, "HSE06-D3(BJ) against r²SCAN+rVV10": {"on_each_member's_sign": {"agree": 2, "disagree": 0}, "on_each_pair's_order": {"agree": 1, "disagree": 0}, "mean_difference": 0.22, "mean_absolute_difference_as_percent_of_the_mean_size": 3.7, "mean_absolute_difference_in_changes_between_members_as_percent_of_their_mean_size": 2.2}, "rev-vdW-DF2 against r²SCAN+rVV10": {"on_each_member's_sign": {"agree": 2, "disagree": 0}, "on_each_pair's_order": {"agree": 1, "disagree": 0}, "mean_difference": -0.13, "mean_absolute_difference_as_percent_of_the_mean_size": 2.2, "mean_absolute_difference_in_changes_between_members_as_percent_of_their_mean_size": 4.5}, "CCSD(T) on a cluster against r²SCAN+rVV10": {"on_each_member's_sign": {"agree": 2, "disagree": 0}, "on_each_pair's_order": {"agree": 1, "disagree": 0}, "mean_difference": 0.385, "mean_absolute_difference_as_percent_of_the_mean_size": 6.5, "mean_absolute_difference_in_changes_between_members_as_percent_of_their_mean_size": 5.6}, "RPBE against r²SCAN+rVV10": {"on_each_member's_sign": {"agree": 2, "disagree": 0}, "on_each_pair's_order": {"agree": 1, "disagree": 0}, "mean_difference": 0.245, "mean_absolute_difference_as_percent_of_the_mean_size": 4.1, "mean_absolute_difference_in_changes_between_members_as_percent_of_their_mean_size": 1.1}, "ωB97M-V on a cluster against r²SCAN+rVV10": {"on_each_member's_sign": {"agree": 2, "disagree": 0}, "on_each_pair's_order": {"agree": 1, "disagree": 0}, "mean_difference": 0.325, "mean_absolute_difference_as_percent_of_the_mean_size": 5.5, "mean_absolute_difference_in_changes_between_members_as_percent_of_their_mean_size": 10.1}}}, {"quantity": "the largest rise on the whole way from the reactants to the products, any desorption included, in eV", "methods_and_checks": ["Plane-wave PAW DFT on slabs in VASP 6.6.1, with no zero-point terms. A learned potential proposed the structures, r²SCAN+rVV10 converged them, and any other method is a single point on those. Where 17 saddles from the same search were set against experiments, mostly for small molecules on silicon and metals, r²SCAN+rVV10's energy from the gas was off by 0.38 eV on average (70% of their mean size), and too low in 16. Against seven measured activation energies of eliminations from silanes, halodisilanes and germanes in the gas, r²SCAN+rVV10 with zero-point terms was off by 0.18 eV on average (8%), and missed our mark on the changes between like reactions (0.28 eV off, or about 100% of their mean size). On those molecules ωB97M-V (7%) and CCSD(T) (5%) met our marks. The highest step of one atom's removal didn't predict the measured activation energies of eight whole etches of Si and SiO₂, and missed our mark. Three of those, all by halogens or their atoms, had a stage for which no path to a stable product was found, and the other five were off by 0.8 eV on average (about 80%). These checks, and any counts of repeated searches, are from calculations in our DFT code, another code. The quickest 26 of 28 steps that were searched afresh in both codes had the same sort of outcome, though in one a search found only a part of the path. Their r²SCAN+rVV10 barriers and other energies differed by a mean 0.018 eV (under 2%), and by at most 0.05 eV but for two reaction energies (0.13 and 0.28 eV), whose searches probably found different products. The other 2 weren't compared. RPBE has no dispersion term, so can put a state that dispersion binds, as it does a large adsorbed molecule, far too high. The methods' agreement is therefore also counted without it. A value “on a cluster” is a hybrid's on the slab, corrected to the named method on a cluster that is cut from it, and so isn't independent of that hybrid's."], "members": [{"member": "HCl", "note": "No stable product was found."}, {"member": "HF", "r²SCAN+rVV10": 5.48, "CCSD(T) on a cluster": 5.89, "HSE06-D3(BJ)": 5.69, "rev-vdW-DF2": 5.37, "RPBE": 5.72, "ωB97M-V on a cluster": 5.76}, {"member": "H₂O", "r²SCAN+rVV10": 6.37, "CCSD(T) on a cluster": 6.73, "HSE06-D3(BJ)": 6.6, "rev-vdW-DF2": 6.22, "RPBE": 6.65, "ωB97M-V on a cluster": 6.74}], "agreement": {"margin": 0.03, "all methods but CCSD(T) on a cluster and RPBE and ωB97M-V on a cluster": {"on_each_member's_sign": {"agree": 2, "disagree": 0}, "on_each_pair's_order": {"agree": 1, "disagree": 0}}, "all methods": {"on_each_member's_sign": {"agree": 2, "disagree": 0}, "on_each_pair's_order": {"agree": 1, "disagree": 0}}, "HSE06-D3(BJ) against r²SCAN+rVV10": {"on_each_member's_sign": {"agree": 2, "disagree": 0}, "on_each_pair's_order": {"agree": 1, "disagree": 0}, "mean_difference": 0.22, "mean_absolute_difference_as_percent_of_the_mean_size": 3.7, "mean_absolute_difference_in_changes_between_members_as_percent_of_their_mean_size": 2.2}, "rev-vdW-DF2 against r²SCAN+rVV10": {"on_each_member's_sign": {"agree": 2, "disagree": 0}, "on_each_pair's_order": {"agree": 1, "disagree": 0}, "mean_difference": -0.13, "mean_absolute_difference_as_percent_of_the_mean_size": 2.2, "mean_absolute_difference_in_changes_between_members_as_percent_of_their_mean_size": 4.5}, "CCSD(T) on a cluster against r²SCAN+rVV10": {"on_each_member's_sign": {"agree": 2, "disagree": 0}, "on_each_pair's_order": {"agree": 1, "disagree": 0}, "mean_difference": 0.385, "mean_absolute_difference_as_percent_of_the_mean_size": 6.5, "mean_absolute_difference_in_changes_between_members_as_percent_of_their_mean_size": 5.6}, "RPBE against r²SCAN+rVV10": {"on_each_member's_sign": {"agree": 2, "disagree": 0}, "on_each_pair's_order": {"agree": 1, "disagree": 0}, "mean_difference": 0.26, "mean_absolute_difference_as_percent_of_the_mean_size": 4.4, "mean_absolute_difference_in_changes_between_members_as_percent_of_their_mean_size": 4.5}, "ωB97M-V on a cluster against r²SCAN+rVV10": {"on_each_member's_sign": {"agree": 2, "disagree": 0}, "on_each_pair's_order": {"agree": 1, "disagree": 0}, "mean_difference": 0.325, "mean_absolute_difference_as_percent_of_the_mean_size": 5.5, "mean_absolute_difference_in_changes_between_members_as_percent_of_their_mean_size": 10.1}}}, {"quantity": "the saddle's energy from the gas, in eV", "methods_and_checks": ["Plane-wave PAW DFT on slabs in VASP 6.6.1, with no zero-point terms. A learned potential proposed the structures, r²SCAN+rVV10 converged them, and any other method is a single point on those. Where 17 saddles from the same search were set against experiments, mostly for small molecules on silicon and metals, r²SCAN+rVV10's energy from the gas was off by 0.38 eV on average (70% of their mean size), and too low in 16. Against seven measured activation energies of eliminations from silanes, halodisilanes and germanes in the gas, r²SCAN+rVV10 with zero-point terms was off by 0.18 eV on average (8%), and missed our mark on the changes between like reactions (0.28 eV off, or about 100% of their mean size). On those molecules ωB97M-V (7%) and CCSD(T) (5%) met our marks. The highest step of one atom's removal didn't predict the measured activation energies of eight whole etches of Si and SiO₂, and missed our mark. Three of those, all by halogens or their atoms, had a stage for which no path to a stable product was found, and the other five were off by 0.8 eV on average (about 80%). These checks, and any counts of repeated searches, are from calculations in our DFT code, another code. The quickest 26 of 28 steps that were searched afresh in both codes had the same sort of outcome, though in one a search found only a part of the path. Their r²SCAN+rVV10 barriers and other energies differed by a mean 0.018 eV (under 2%), and by at most 0.05 eV but for two reaction energies (0.13 and 0.28 eV), whose searches probably found different products. The other 2 weren't compared. RPBE has no dispersion term, so can put a state that dispersion binds, as it does a large adsorbed molecule, far too high. The methods' agreement is therefore also counted without it. A value “on a cluster” is a hybrid's on the slab, corrected to the named method on a cluster that is cut from it, and so isn't independent of that hybrid's."], "members": [{"member": "HCl", "note": "No stable product was found."}, {"member": "HF", "r²SCAN+rVV10": 5.35, "CCSD(T) on a cluster": 5.81, "HSE06-D3(BJ)": 5.59, "rev-vdW-DF2": 5.27, "RPBE": 5.75, "ωB97M-V on a cluster": 5.66}, {"member": "H₂O", "r²SCAN+rVV10": 6.24, "CCSD(T) on a cluster": 6.63, "HSE06-D3(BJ)": 6.49, "rev-vdW-DF2": 6.12, "RPBE": 6.65, "ωB97M-V on a cluster": 6.64}], "agreement": {"margin": 0.03, "all methods but CCSD(T) on a cluster and RPBE and ωB97M-V on a cluster": {"on_each_member's_sign": {"agree": 2, "disagree": 0}, "on_each_pair's_order": {"agree": 1, "disagree": 0}}, "all methods": {"on_each_member's_sign": {"agree": 2, "disagree": 0}, "on_each_pair's_order": {"agree": 1, "disagree": 0}}, "HSE06-D3(BJ) against r²SCAN+rVV10": {"on_each_member's_sign": {"agree": 2, "disagree": 0}, "on_each_pair's_order": {"agree": 1, "disagree": 0}, "mean_difference": 0.245, "mean_absolute_difference_as_percent_of_the_mean_size": 4.2, "mean_absolute_difference_in_changes_between_members_as_percent_of_their_mean_size": 1.1}, "rev-vdW-DF2 against r²SCAN+rVV10": {"on_each_member's_sign": {"agree": 2, "disagree": 0}, "on_each_pair's_order": {"agree": 1, "disagree": 0}, "mean_difference": -0.1, "mean_absolute_difference_as_percent_of_the_mean_size": 1.7, "mean_absolute_difference_in_changes_between_members_as_percent_of_their_mean_size": 4.5}, "CCSD(T) on a cluster against r²SCAN+rVV10": {"on_each_member's_sign": {"agree": 2, "disagree": 0}, "on_each_pair's_order": {"agree": 1, "disagree": 0}, "mean_difference": 0.425, "mean_absolute_difference_as_percent_of_the_mean_size": 7.3, "mean_absolute_difference_in_changes_between_members_as_percent_of_their_mean_size": 7.9}, "RPBE against r²SCAN+rVV10": {"on_each_member's_sign": {"agree": 2, "disagree": 0}, "on_each_pair's_order": {"agree": 1, "disagree": 0}, "mean_difference": 0.405, "mean_absolute_difference_as_percent_of_the_mean_size": 7.0, "mean_absolute_difference_in_changes_between_members_as_percent_of_their_mean_size": 1.1}, "ωB97M-V on a cluster against r²SCAN+rVV10": {"on_each_member's_sign": {"agree": 2, "disagree": 0}, "on_each_pair's_order": {"agree": 1, "disagree": 0}, "mean_difference": 0.355, "mean_absolute_difference_as_percent_of_the_mean_size": 6.1, "mean_absolute_difference_in_changes_between_members_as_percent_of_their_mean_size": 10.1}}}, {"quantity": "the adsorption energy, in eV", "methods_and_checks": ["Plane-wave PAW DFT on slabs in VASP 6.6.1, with no zero-point terms. A learned potential proposed the structures, r²SCAN+rVV10 converged them, and any other method is a single point on those. Where 17 saddles from the same search were set against experiments, mostly for small molecules on silicon and metals, r²SCAN+rVV10's energy from the gas was off by 0.38 eV on average (70% of their mean size), and too low in 16. Against seven measured activation energies of eliminations from silanes, halodisilanes and germanes in the gas, r²SCAN+rVV10 with zero-point terms was off by 0.18 eV on average (8%), and missed our mark on the changes between like reactions (0.28 eV off, or about 100% of their mean size). On those molecules ωB97M-V (7%) and CCSD(T) (5%) met our marks. The highest step of one atom's removal didn't predict the measured activation energies of eight whole etches of Si and SiO₂, and missed our mark. Three of those, all by halogens or their atoms, had a stage for which no path to a stable product was found, and the other five were off by 0.8 eV on average (about 80%). These checks, and any counts of repeated searches, are from calculations in our DFT code, another code. The quickest 26 of 28 steps that were searched afresh in both codes had the same sort of outcome, though in one a search found only a part of the path. Their r²SCAN+rVV10 barriers and other energies differed by a mean 0.018 eV (under 2%), and by at most 0.05 eV but for two reaction energies (0.13 and 0.28 eV), whose searches probably found different products. The other 2 weren't compared. RPBE has no dispersion term, so can put a state that dispersion binds, as it does a large adsorbed molecule, far too high. The methods' agreement is therefore also counted without it. A value “on a cluster” is a hybrid's on the slab, corrected to the named method on a cluster that is cut from it, and so isn't independent of that hybrid's."], "members": [{"member": "HCl", "r²SCAN+rVV10": -0.15, "CCSD(T) on a cluster": -0.14, "HSE06-D3(BJ)": -0.16, "rev-vdW-DF2": -0.13, "RPBE": 0.04, "ωB97M-V on a cluster": -0.14}, {"member": "HF", "r²SCAN+rVV10": -0.13, "CCSD(T) on a cluster": -0.08, "HSE06-D3(BJ)": -0.11, "rev-vdW-DF2": -0.1, "RPBE": 0.03, "ωB97M-V on a cluster": -0.1}, {"member": "H₂O", "r²SCAN+rVV10": -0.13, "CCSD(T) on a cluster": -0.1, "HSE06-D3(BJ)": -0.11, "rev-vdW-DF2": -0.1, "RPBE": 0.03, "ωB97M-V on a cluster": -0.1}], "agreement": {"margin": 0.03, "all methods but CCSD(T) on a cluster and RPBE and ωB97M-V on a cluster": {"on_each_member's_sign": {"agree": 3, "disagree": 0}, "on_each_pair's_order": {"agree": 0, "disagree": 0, "too_close_to_tell": 3}}, "all methods": {"on_each_member's_sign": {"agree": 0, "disagree": 1, "too_close_to_tell": 2}, "on_each_pair's_order": {"agree": 0, "disagree": 0, "too_close_to_tell": 3}}, "HSE06-D3(BJ) against r²SCAN+rVV10": {"on_each_member's_sign": {"agree": 3, "disagree": 0}, "on_each_pair's_order": {"agree": 0, "disagree": 0, "too_close_to_tell": 3}, "mean_difference": 0.01, "mean_absolute_difference_as_percent_of_the_mean_size": 12.2, "mean_absolute_difference_in_changes_between_members_as_percent_of_their_mean_size": null}, "rev-vdW-DF2 against r²SCAN+rVV10": {"on_each_member's_sign": {"agree": 3, "disagree": 0}, "on_each_pair's_order": {"agree": 0, "disagree": 0, "too_close_to_tell": 3}, "mean_difference": 0.0267, "mean_absolute_difference_as_percent_of_the_mean_size": 19.5, "mean_absolute_difference_in_changes_between_members_as_percent_of_their_mean_size": null}, "CCSD(T) on a cluster against r²SCAN+rVV10": {"on_each_member's_sign": {"agree": 3, "disagree": 0}, "on_each_pair's_order": {"agree": 0, "disagree": 0, "too_close_to_tell": 3}, "mean_difference": 0.03, "mean_absolute_difference_as_percent_of_the_mean_size": 22.0, "mean_absolute_difference_in_changes_between_members_as_percent_of_their_mean_size": null}, "RPBE against r²SCAN+rVV10": {"on_each_member's_sign": {"agree": 0, "disagree": 1, "too_close_to_tell": 2}, "on_each_pair's_order": {"agree": 0, "disagree": 0, "too_close_to_tell": 3}, "mean_difference": 0.17, "mean_absolute_difference_as_percent_of_the_mean_size": 124.4, "mean_absolute_difference_in_changes_between_members_as_percent_of_their_mean_size": null}, "ωB97M-V on a cluster against r²SCAN+rVV10": {"on_each_member's_sign": {"agree": 3, "disagree": 0}, "on_each_pair's_order": {"agree": 0, "disagree": 0, "too_close_to_tell": 3}, "mean_difference": 0.0233, "mean_absolute_difference_as_percent_of_the_mean_size": 17.1, "mean_absolute_difference_in_changes_between_members_as_percent_of_their_mean_size": null}}}, {"quantity": "the reaction energy, in eV", "methods_and_checks": ["Plane-wave PAW DFT on slabs in VASP 6.6.1, with no zero-point terms. A learned potential proposed the structures, r²SCAN+rVV10 converged them, and any other method is a single point on those. Where 17 saddles from the same search were set against experiments, mostly for small molecules on silicon and metals, r²SCAN+rVV10's energy from the gas was off by 0.38 eV on average (70% of their mean size), and too low in 16. Against seven measured activation energies of eliminations from silanes, halodisilanes and germanes in the gas, r²SCAN+rVV10 with zero-point terms was off by 0.18 eV on average (8%), and missed our mark on the changes between like reactions (0.28 eV off, or about 100% of their mean size). On those molecules ωB97M-V (7%) and CCSD(T) (5%) met our marks. The highest step of one atom's removal didn't predict the measured activation energies of eight whole etches of Si and SiO₂, and missed our mark. Three of those, all by halogens or their atoms, had a stage for which no path to a stable product was found, and the other five were off by 0.8 eV on average (about 80%). These checks, and any counts of repeated searches, are from calculations in our DFT code, another code. The quickest 26 of 28 steps that were searched afresh in both codes had the same sort of outcome, though in one a search found only a part of the path. Their r²SCAN+rVV10 barriers and other energies differed by a mean 0.018 eV (under 2%), and by at most 0.05 eV but for two reaction energies (0.13 and 0.28 eV), whose searches probably found different products. The other 2 weren't compared. RPBE has no dispersion term, so can put a state that dispersion binds, as it does a large adsorbed molecule, far too high. The methods' agreement is therefore also counted without it. A value “on a cluster” is a hybrid's on the slab, corrected to the named method on a cluster that is cut from it, and so isn't independent of that hybrid's."], "members": [{"member": "HF", "r²SCAN+rVV10": 5.0, "CCSD(T) on a cluster": 5.15, "HSE06-D3(BJ)": 5.06, "rev-vdW-DF2": 5.01, "RPBE": 5.56, "ωB97M-V on a cluster": 5.06}, {"member": "H₂O", "note": "It's to the lowest product found, which is at another bond or site than the path. The path's own is +5.38 eV in r²SCAN+rVV10.", "r²SCAN+rVV10": 5.3, "HSE06-D3(BJ)": 5.32, "rev-vdW-DF2": 5.26, "RPBE": 5.91}], "agreement": {"margin": 0.03, "all methods but CCSD(T) on a cluster and RPBE and ωB97M-V on a cluster": {"on_each_member's_sign": {"agree": 2, "disagree": 0}, "on_each_pair's_order": {"agree": 1, "disagree": 0}}, "all methods": {"on_each_member's_sign": {"agree": 2, "disagree": 0}, "on_each_pair's_order": {"agree": 1, "disagree": 0}}, "HSE06-D3(BJ) against r²SCAN+rVV10": {"on_each_member's_sign": {"agree": 2, "disagree": 0}, "on_each_pair's_order": {"agree": 1, "disagree": 0}, "mean_difference": 0.04, "mean_absolute_difference_as_percent_of_the_mean_size": 0.8, "mean_absolute_difference_in_changes_between_members_as_percent_of_their_mean_size": 13.3}, "rev-vdW-DF2 against r²SCAN+rVV10": {"on_each_member's_sign": {"agree": 2, "disagree": 0}, "on_each_pair's_order": {"agree": 1, "disagree": 0}, "mean_difference": -0.015, "mean_absolute_difference_as_percent_of_the_mean_size": 0.5, "mean_absolute_difference_in_changes_between_members_as_percent_of_their_mean_size": 16.7}, "RPBE against r²SCAN+rVV10": {"on_each_member's_sign": {"agree": 2, "disagree": 0}, "on_each_pair's_order": {"agree": 1, "disagree": 0}, "mean_difference": 0.585, "mean_absolute_difference_as_percent_of_the_mean_size": 11.4, "mean_absolute_difference_in_changes_between_members_as_percent_of_their_mean_size": 16.7}}}]}